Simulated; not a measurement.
{"formula": "U3TiSb5", "space_group": "P6_3/mcm", "property": "relaxed structure and formation energy", "method": {"name": "r²SCAN+rVV10", "program": "dft", "known_error": "On compounds of Pa to Cm in our tests, with or without rVV10, it missed over 50 measured formation enthalpies by 0.07 to 0.08 eV per atom and 147 volumes by 2.2% on average. Its competing phases and elements may have used any of our builds. Put on one zero, their energies agreed within 0.13 meV per atom in nine of ten, but about one magnetic run in fifty ended in another state."}, "notes": ["A learned potential took the relaxation's first steps, and DFT finished it. No distortion of lower symmetry was looked for, except any that an order of spins or orbitals brings, so the crystal may be unstable against one.", "The values with spin–orbit coupling rest on a further run, with no atom moved and the spins started along c. All the others leave it out. With Pa to Cm we haven't tested the coupling's effect on the formation energy against measurement, and it can differ much between functionals and between programs.", "The hull is built from a list of measured and predicted phases of these elements, in the same method. Most of those were relaxed by a learned potential and then loosely by DFT, which in a few left the potential's cell as it was.", "In our tests the cohesive energies of 22 transition metals missed by 0.4 eV per atom on average, and a compound carries its elements' errors in proportion.", "In our tests the cohesive energies of Th to Cm missed by up to 1 eV per atom.", "The states at the Fermi level are averaged over about 0.1 eV.", "A label such as Sb1 counts that element's sites, in the structure's order.", "Our list of phases has no other structure of this formula, so none was compared.", "A partly filled 5f shell has several states in r²SCAN, and a calculation can end in one that is up to 0.1 eV per atom above the lowest, with another gap and another ranking of the magnetic orders. In our tests, r²SCAN's volumes for metals with moments on uranium ran from 4% too small to 7% too large.", "The moments on uranium are the spins alone, without the orbital moment, which opposes the spin and is usually as large or larger. The real moments on uranium, and their order, may be quite different, and in many such metals they vanish.", "Uranium has no stable isotope, so this crystal is radioactive.", "DFT can miss strong correlation in the 5f bands of uranium, so the real states at the Fermi level may be quite different.", "r²SCAN+rVV10 can give a metal moments that are too large, or that the real one lacks, and can choose the wrong order."], "caution": "Some of these results are doubtful; see the notes after them.", "values": {"formation_energy_eV_per_atom": -0.675, "energy_above_hull_meV_per_atom": 0, "cohesive_energy_eV_per_atom": 4.78, "band_gap_eV": 0.0, "states_at_fermi_level_per_eV_per_atom": 0.66, "unenhanced_sommerfeld_coefficient_mJ_per_K2_per_mol_of_atoms": 1.55, "density_g_per_cm3": 10.04, "volume_Å3_per_atom": 25.19, "magnetic_order": "ferromagnetic", "kind_of_order_is_decided_in_this_method": false, "net_moment_μB_per_formula_unit": 8.18, "formation_energy_with_spin_orbit_eV_per_atom": -0.672, "band_gap_with_spin_orbit_eV": 0.0, "states_at_fermi_level_with_spin_orbit_per_eV_per_atom": 0.68, "dimensions_of_bonding": 3, "is_polar": false, "nearest_neighbours_Å": {"Ti–Sb": 2.85, "Sb–Sb": 3.07, "U–Sb": 3.15}, "neighbours": {"U": "9 Sb at 3.15 to 3.29 Å and 2 U at 3.71 Å", "Ti": "6 Sb at 2.85 Å and 2 Ti at 3.07 Å", "Sb1": "2 Sb at 3.07 Å and 6 U at 3.25 Å", "Sb2": "2 Ti at 2.85 Å (65° apart) and 5 U (2 at 3.15, 1 at 3.27 and 2 at 3.29 Å)"}, "shortest_distances_of_other_pairs_Å": {"U–Ti": 3.89}, "lowest_mixture_of_other_formulas": [{"formula": "U4Sb5", "space_group": "P6_3/mcm", "share_of_atoms": 0.75, "formation_energy_eV_per_atom": -0.635, "structure_is_by_analogy": true}, {"formula": "TiSb", "space_group": "P6_3/mmc", "share_of_atoms": 0.167, "formation_energy_eV_per_atom": -0.579, "structure_is_from": "the Materials Project"}, {"formula": "TiSb2", "space_group": "I4/mcm", "share_of_atoms": 0.083, "formation_energy_eV_per_atom": -0.451, "structure_is_from": "the Materials Project"}], "energy_above_that_mixture_meV_per_atom": -64}, "structure": {"cell": {"a": 9.236, "c": 6.137}, "sites": [["U", "6g", 0.3869, 0, 0.25], ["Ti", "2b", 0, 0, 0], ["Sb", "4d", "1/3", "2/3", 0], ["Sb", "6g", 0.7406, 0, 0.25]], "relaxed_in": "r²SCAN+rVV10", "before_relaxation": {"source": "a calculated one from the Materials Project", "space_group": "P6_3/mcm", "cell": {"a": 9.258, "c": 6.208}, "sites": [["U", "6g", 0.387, 0, 0.25], ["Ti", "2b", 0, 0, 0], ["Sb", "4d", "1/3", "2/3", 0], ["Sb", "6g", 0.7412, 0, 0.25]]}}, "notes_on_the_results": {"notes": ["The formation energy is relative to α-U, ω-Ti (lower in r²SCAN+rVV10 than its usual form) and rhombohedral Sb.", "The relaxed crystal is itself among the listed phases, one from the Materials Project, and the Materials Project or the COD lists a sample in its space group.", "The magnetic order is undecided, since the lowest states are too close to rank with confidence."]}, "run_times": {"relaxation_and_ground_state": ["r²SCAN+rVV10 single point (18 atoms, 36 k-points, spin-polarised): 34 s on 4 vCPUs (AMD EPYC).", "r²SCAN+rVV10 single point (18 atoms, 175 k-points, light settings): 8 s on 16 vCPUs (AMD EPYC).", "r²SCAN+rVV10 relaxation, 4 runs (18 atoms, spin-polarised): from 2.2 min (96 k-points, 6 steps) to 7.7 min (96 k-points, 5 steps) on 16 vCPUs (AMD EPYC), summing to 20 min.", "r²SCAN+rVV10 relaxation (36 atoms, 48 k-points, spin-polarised, 5 steps): 95 min on 32 vCPUs (AMD EPYC).", "r²SCAN+rVV10 single point, 14 runs (spin-polarised): from 69 s (18 atoms, 175 k-points, light settings) to 13 min (36 atoms, 126 k-points, light settings) on 16 vCPUs, summing to 50 min.", "r²SCAN+rVV10 single point, 5 runs (spin-polarised): from 3.0 min (36 atoms, 126 k-points, light settings) to 91 min (36 atoms, 144 k-points) on 32 vCPUs, summing to 2.6 h.", "r²SCAN+rVV10 relaxation, with its SCF unconverged (36 atoms, 48 k-points, spin-polarised): 25 min on 16 vCPUs (AMD EPYC).", "r²SCAN+rVV10 single point, with its SCF unconverged (36 atoms, 144 k-points, spin-polarised): 98 min on 16 vCPUs (AMD EPYC).", "r²SCAN+rVV10 single point with band energies, 3 runs (18 atoms, 288 k-points, bands at 72 k-points, spin-polarised): 2.3 to 4.4 min each on 16 vCPUs (AMD EPYC), summing to 10 min.", "r²SCAN+rVV10 single point with density of states (18 atoms, 80 k-points, 640-point k-mesh for the density of states, spin-polarised): 97 s on 16 vCPUs (AMD EPYC).", "r²SCAN+rVV10+SOC single point with density of states (18 atoms, 80 k-points, 640-point k-mesh for the density of states): 2.0 min on 16 vCPUs (AMD EPYC).", "Together these used 189 vCPU-hours."]}}